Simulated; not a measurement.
{"formula": "RbAgNiF6", "space_group": "P312", "property": "refractive index and optical absorption", "method": {"name": "r²SCAN+U by independent particles, moved to HSE06's gap, without excitons, local fields, phonons or spin–orbit coupling", "program": "dft", "known_error": "We have no test on magnets, and in our tests on 54 other crystals with direct gaps over 1.2 eV, it missed the refractive index measured below the gap by 3% on average."}, "notes": ["In a magnet one shift for all transitions is crude, and those within an ion's own shell, which colour many such crystals, are missing.", "The onsets share the error of HSE06's gap. In our tests on 44 magnetic insulators of 3d metals, HSE06 missed the measured gap, mostly an edge of absorption, by 0.7 eV on average, and was usually too wide.", "Coordinates of k are in the reciprocal axes of the conventional cell.", "The remaining notes are on the crystal's structure and ground state.", "r²SCAN+U can choose the wrong magnetic order, or give one to a crystal that really has none."], "caution": "The crystal's structure or ground state is in some doubt; see the notes after the results.", "structure": {"cell": {"a": 5.451, "c": 6.084}, "sites": [["Rb", "1a", 0, 0, 0], ["Ag", "1d", "1/3", "2/3", 0.5], ["Ni", "1f", "2/3", "1/3", 0.5], ["F", "6l", 0.3766, 0.0118, 0.3189]], "relaxed_in": "r²SCAN+U (U = 2.4 eV on Ni)", "starting_structure": "a calculated one from the Alexandria database"}, "values": {"refractive_index_at_long_wavelengths": 1.67, "electronic_permittivity": 2.8, "refractive_index_at_589_nm": 1.84, "refractive_index_at_589_nm_by_polarisation": {"across c": 1.93, "along c": 1.63}, "birefringence_at_long_wavelengths": 0.16, "birefringence_at_589_nm": 0.308, "abbe_number": null, "onset_of_direct_absorption_at_1_per_μm_eV": 2.47, "onset_above_band_gap_eV": 0.43, "onset_of_direct_absorption_at_10_per_μm_eV": 2.53, "direct_absorption_at_589_nm_per_μm": 0, "efficiency_of_an_ideal_solar_cell_0.5_μm_thick_by_direct_absorption_percent": 8.9}, "ground_state": {"method": "r²SCAN+U", "program": "dft", "energy_above_hull_meV_per_atom": 71, "magnetic_order": "ferrimagnetic"}, "notes_on_the_results": {"notes": ["Every transition is moved up by 1.16 eV, which makes the least direct gap 2.46 eV, as in HSE06. The band gap in HSE06 is 2.04 eV, and without a phonon or the flip of a spin nothing is absorbed between the two.", "The transition across r²SCAN+U's least direct gap, at a point near k = (0.67, −0.33, 0.08), is weak: its Kane energy 2|p|²/m is 0.02 eV, as a mean over polarisations (0.03 across c and 0.00 along c). No transition at that point up to 3.0 eV higher has a mean Kane energy of 1 eV. But absorption is strong just above that gap, so the transition across the least direct gap doesn't describe the edge.", "The polarisations' onsets lie close together: their spread, from where one reaches 1 per μm to where all do, is 0.07 eV.", "Up to 9 eV, the mean ε₂, smoothed by 0.1 eV, has 5 peaks, of which the lowest in energy and the most prominent are 2.2 at 2.6 eV, 1.0 at 3.3 eV, 5.4 at 4.4 eV and 1.0 at 5.3 eV.", "The mean index rises by 0.6096 from 656 to 486 nm, for an Abbe number of 1.4, which doesn't count, since the crystal absorbs at or near those wavelengths.", "Sunlight (AM1.5G) offers 13.7 mA/cm² above the band gap of 2.04 eV, of which a film 500 nm thick on a mirror, with no reflection at its front, absorbs 5.6 by direct transitions. With only the radiative loss of a perfect absorber with that gap, a film's efficiency would be 8.9%.", "The remaining notes are on the crystal's structure and ground state.", "The crystal has moments on Ag, which has no U, and in our tests on such compounds the gap in r²SCAN+U was typically a third of HSE06's."]}, "run_times": {"this_property": ["HSE06 single point with band energies (9 atoms, 4×4×4 k-mesh, bands at 5 k-points, spin-polarised): 1.7 min on 16 vCPUs (Intel Xeon).", "r²SCAN+U single point with independent-particle optics (9 atoms, 294 k-points, 81 bands, k·p interpolation between the k-points, spin-polarised): 98 s on 4 vCPUs (Intel Xeon).", "r²SCAN+U single point with independent-particle optics (9 atoms, 294 k-points, 1 k-point for the optics, 18 empty bands, spin-polarised): 70 s on 4 vCPUs (Intel Xeon).", "Together these used 38 vCPU-minutes."]}}